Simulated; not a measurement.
{"formula": "Au3Zn2Al2", "space_group": "C2/m", "property": "optical response and colour of a metal", "method": {"name": "r²SCAN", "program": "dft", "known_error": "In our tests on 21 metals, its reflectance near 633 nm missed the measured one by 4 percentage points in the median, but by 19 to 28 in copper, TiN and AuAl₂, and in an earlier test by 38 in VN."}, "notes": ["The spectrum is that of independent particles, without local fields or spin–orbit coupling. The free electrons' damping isn't calculated, but taken as 0.1 eV. The transitions between bands are smeared by 0.1 eV, and their lifetimes, which would smooth peaks and dips, are left out.", "A reflectance is a flat surface's at normal incidence, and the colour is that of its mirror reflection in daylight. They and ε are means over polarisations. The film is free-standing and has that mean ε, and the sunlight is AM1.5G. The sphere is far smaller than the wavelength, and a value for a range is a mean over photon energy.", "r²SCAN puts the filled d bands of Au too high, so any transitions from them begin too low, in a true metal by some tenths of an eV.", "The lowest plasmon is taken as the first energy at which ε₁ rises through zero with an ε₂ under 2, or under 5 if that zero is sharp. The strongest peak of energy loss can lie far higher. Over 8 eV ε₁ often grazes zero, so the plasmon can be many eV wide, and another zero could have counted. Its energy hasn't been tested against measurement."], "values": {"unscreened_plasma_energy_of_free_electrons_eV": 7.21, "least_unscreened_plasma_energy_over_polarisations_eV": 6.56, "polarisation_of_plasmon_and_onset": "in the direction in which the crystal conducts best", "lowest_plasmon_eV": 12.69, "interband_onset_eV": null, "reflectance_percent": {"450 nm": 63, "550 nm": 62, "633 nm": 66, "650 nm": 67}, "permittivity_at_633_nm": {"ε1": -10, "ε2": 18}, "interband_ε2": {"0.5 eV": 42, "0.75 eV": 48, "1 eV": 35, "1.25 eV": 25, "1.5 eV": 20, "2 eV": 17, "3 eV": 12, "5 eV": 4.3}, "plasmonic_quality_−ε1/ε2_at_633_nm": 0.58, "colour_CIELAB": {"L*": 84, "a*": 1, "b*": 0, "C*": 1}, "sunlight_absorbed_by_an_opaque_piece_percent": 28, "daylight_through_a_10_nm_film_percent": 22, "width_of_hyperbolic_range_eV": 0.0, "absorption_of_a_small_sphere_in_water_um2_per_um3": {"400 to 700 nm": 15, "700 to 1350 nm": 3.6}, "mean_interband_ε2_from_800_to_2500_nm": 34}, "structure": {"cell": {"a": 7.953, "b": 4.141, "c": 7.937, "beta": 115.02}, "sites": [["Au", "2a", 0, 0, 0], ["Au", "4i", 0.262, 0, 0.724], ["Zn", "4i", 0.3664, 0, 0.1343], ["Al", "4i", 0.0976, 0, 0.3751]], "relaxed_in": "r²SCAN", "starting_structure": "a calculated one from the Alexandria database"}, "ground_state": {"method": "r²SCAN", "program": "dft", "energy_above_hull_meV_per_atom": 34, "magnetic_order": "none"}, "notes_on_the_results": {"notes": ["The free electrons' plasma energy is 7.21 eV (8.0 at 6° from a, 6.9 along b and 6.6 nearly perpendicular to the ab plane). The plasmon is given for light polarised in the direction in which the crystal conducts best. That polarisation's ε₁ first rises through zero at 8.25 eV, but with an ε₂ of 2.6 that is too damped to count as a plasmon. With such a loss a zero counts only if its width is under a fifth of its energy, and this one's width is more than that energy. The lowest zero that is sharp, or has little loss, is the plasmon at 12.69 eV.", "For light polarised in the direction in which the crystal conducts best, the ε₂ of the transitions between bands is already over 1 at 0.3 eV, the lowest energy that is looked at, so no onset is given. A clear window, in which it stays under 1 just above the plasmon, is looked for only where the plasmon lies under 5 eV.", "At 633 nm, depending on the polarisation, the reflectance runs from 61 to 70%, a contrast of 9 points.", "The absorption of a small sphere of it in water has no strong, clear peak between 0.5 and 5 eV, but rises to 123 μm² per μm³ by 5 eV. The sphere's plasmon needs ε₁ near −3.5 and a small ε₂."]}, "run_times": {"this_property": ["r²SCAN single point with independent-particle optics (7 atoms, 540 k-points, 81 bands, k·p interpolation between the k-points): 71 s on 4 vCPUs (AMD EPYC)."]}}